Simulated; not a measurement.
{"formula": "SnO", "space_group": "P4/nmm", "property": "a dopant's or impurity's charge states, levels and formation energy", "of": {"defect": "Y on Sn's site"}, "series": ["Guests on Sn's site in SnO (P4/nmm)", "Y on Sn's site in different crystals"], "results": {"r²SCAN+rVV10": {"method": {"name": "r²SCAN+rVV10 supercell at one k-point, searched from several starting structures in PBEsol, corrected for its size, and set against HSE06's band edges, with the energies of the states that are stable or nearly so from a larger supercell of 100 atoms at four k-points", "program": "VASP 6.6.1 for the supercells and the alignment of the band edges, and our DFT code for the host's permittivities, gap in HSE06 and competing phases, with our own scripts for the search, the relaxations and the size correction", "known_error": "As it's run here, 16 levels of single donors were 0.12 eV from measured ones on average, or 39% of their mean depth. It gave no value for 4 more, which may be the harder ones. For impurities of all sorts it missed our pass mark in Ge, since it lacked over a fifth of the levels and it often mistook the change from one guest to another: 29 levels were 24% of the gap off on average, and mostly too high. The tests of the method as it's run here weren't blind: the calculation, and our rules for which values count, were refined after results on those cases had been seen, though nothing was fitted to them. With earlier builds and no larger supercell, a blind test missed our pass mark on 20 donors, whose depths were 0.15 eV from measured ones on average (75% of the mean depth). Formation energies were checked only for 8 interstitial 3d metals in Si, and were 0.43 eV (16%) from measured ones on average, and mostly too low.", "formation_energies": "They are VASP's, all shifted by under 0.01 eV, which is our DFT code's difference from it on single points at a charge of +1, each with its own elements. That is because VASP's PAW files here are lighter."}, "values": {"host_band_gap_in_HSE06_eV": 0.27, "stable_charges": [1, 0], "further_charges_may_be_stable": true, "transition_levels": [{"charges": "+1/0", "rests_on": "a hydrogen-like model with r²SCAN's band mass", "above_valence_band_eV": 0.26, "below_conduction_band_eV": 0.01, "kind": "shallow donor"}], "formation_energy_with_fermi_level_at_valence_band_top_eV": {"+1": -4.07, "0": -3.81}, "formation_energy_with_fermi_level_in_mid_gap_eV": -3.94, "growth_for_these_energies": {"chemical_potentials_from_elements_at_0_K_eV": {"Y": 0.0, "Sn": 0.0}}}, "bader_charges": {"method": "Bader's partition of r²SCAN+rVV10's density in our DFT code, on VASP's structures and spins, in units of e. They are usually much smaller than formal charges.", "by_the_cell's_charge": {"+1": {"guest": 2.12, "atom_that_it_replaces": 1.33, "nearest_neighbours": [{"element": "O", "count": 4, "mean_charge": -1.36, "in_the_perfect_crystal": -1.33}]}}}, "second_code": {"method": "Our DFT code repeated the stable states in r²SCAN+rVV10 as single points on VASP's structures and spins, with its own PAW files and its own energies of the elements. It then searched each for a lower electronic state, with the spin free and the atoms held. The structures, the band edges, any change in a larger supercell and any hydrogen-like estimate are taken from the first calculation, so those aren't checked.", "formation_energy_from_the_elements_in_mid_gap": {"VASP_eV": -3.94, "dft_eV": -3.94, "difference_as_percent": 0.1}, "search_by_charge": {"+1": "It found no state more than 0.05 eV lower."}}}, "HSE06": {"method": {"name": "HSE06 supercell at one k-point, with the atoms relaxed from where r²SCAN+rVV10 left them after a search in PBEsol, and corrected for its size, with r²SCAN+rVV10's changes of energy in a larger supercell of 100 atoms at four k-points", "program": "Our DFT code, after the semilocal runs in VASP 6.6.1, with our own scripts for the search, the relaxations and the size correction", "known_error": "As it's run here, 19 levels of single donors were 0.10 eV from measured ones on average, or 32% of their mean depth. It gave no value for 1 more, which may be the harder ones. For impurities of all sorts it missed our pass mark in Ge, since it lacked over a fifth of the levels and it often mistook the change from one guest to another: 30 levels were 24% of the gap off on average, and mostly too high. The tests of the method as it's run here weren't blind: the calculation, and our rules for which values count, were refined after results on those cases had been seen, though nothing was fitted to them. With an earlier build of VASP, no larger supercell and the atoms held, a blind test missed our pass mark on 20 donors, whose depths were 0.13 eV from measured ones on average (59% of the mean depth)."}, "values": {"host_band_gap_eV": 0.33, "stable_charges": [1, 0], "further_charges_may_be_stable": true, "transition_levels": [{"charges": "+1/0", "rests_on": "a hydrogen-like model with r²SCAN's band mass", "above_valence_band_eV": 0.32, "below_conduction_band_eV": 0.01, "kind": "shallow donor"}]}}, "DD-RSH-CAM": {"method": {"name": "DD-RSH-CAM supercell at one k-point, with the atoms relaxed from where r²SCAN+rVV10 left them after a search in PBEsol, and corrected for its size, with r²SCAN+rVV10's changes of energy in a larger supercell of 100 atoms at four k-points", "program": "Our DFT code, after the semilocal runs in VASP 6.6.1, with our own scripts for the search, the relaxations and the size correction", "known_error": "As it's run here, 20 levels of single donors were 0.15 eV from measured ones on average, or 50% of their mean depth, and mostly too deep. For impurities of all sorts it missed our pass mark in Ge, since it lacked over a fifth of the levels and it often mistook the change from one guest to another: 30 levels were 23% of the gap off on average, and mostly too high. The tests of the method as it's run here weren't blind: the calculation, and our rules for which values count, were refined after results on those cases had been seen, though nothing was fitted to them. With an earlier build of VASP, no larger supercell and the atoms held, a blind test missed our pass mark on 17 donors, whose depths were 0.19 eV from measured ones on average (79% of the mean depth)."}, "values": {"host_band_gap_eV": 0.56, "stable_charges": [1, 0], "further_charges_may_be_stable": true, "transition_levels": [{"charges": "+1/0", "rests_on": "a hydrogen-like model with r²SCAN's band mass", "above_valence_band_eV": 0.55, "below_conduction_band_eV": 0.01, "kind": "shallow donor"}]}}}, "agreement": "The functionals r²SCAN+rVV10, HSE06 and DD-RSH-CAM agree that this defect can turn positive (a donor level), and that it is stable at a charge of +1 and 0. A level counts here however deep it is, and needn't dope the crystal. Further charges may be stable in each. The one level that can be compared is (+1/0): r²SCAN+rVV10, HSE06 and DD-RSH-CAM make it shallow by the same hydrogen-like model, and differ by 2% of the gap. These results aren't independent: the hybrids start from r²SCAN+rVV10's structures and spins, or from each other's, and try no other charge, and r²SCAN+rVV10 takes HSE06's band edges.", "formation_energy_from_the_elements_in_mid_gap": {"about": "The guest comes from its element at 0 K, and any atom that it replaces returns to its own, so no compound limits their chemical potentials. The Fermi level is in the middle of HSE06's gap, and each method has its own lowest charge there. The elements have r²SCAN's structures and magnetic orders in each method, but for weak moments and moves worth under 0.05 eV, and any change that r²SCAN found in a larger supercell is added in each. Unless it's noted otherwise, the r²SCAN and rev-vdW-DF2 values are VASP's, shifted by our DFT code's difference from it on single points in r²SCAN. The HSE06 value comes from the same code and supercells as its levels, with no dispersion forces. The rev-vdW-DF2 value comes from single points in VASP on r²SCAN's structures and spins, at each charge within 0.5 eV of the lowest in r²SCAN. HSE06's and rev-vdW-DF2's formation energies haven't been checked against measurements. HSE06's value rests on elemental Y, and a hybrid is poorly suited to a metal with partly filled d bands.", "r²SCAN+rVV10": {"program": "VASP, shifted towards our DFT code", "charge": 1, "energy_eV": -3.94}, "HSE06": {"program": "our DFT code", "charge": 1, "energy_eV": -4.05, "by_charge_with_fermi_level_at_valence_band_top_eV": {"+1": -4.22}}, "rev-vdW-DF2": {"program": "VASP, shifted towards our DFT code", "charge": 1, "energy_eV": -3.43}, "agreement": {"on_the_sign": "they agree", "spread_eV": 0.62, "spread_as_percent_of_the_mean_size": 16}}, "explaining_quantities": {"about": "These are for the first supercell, and the charges that came out stable, except those whose energy is only an estimate. Each functional relaxes from the last one's structure, and stops once it's predicted to gain under 8 meV more (16 in r²SCAN, after its first step), so distances may be a few hundredths of an Å off its own minimum, or still the last one's. One k-point can split bonds that should be equal, by as much as 6% for a soft centre in a narrow gap, and so a splitting of that size doesn't show a real distortion. A guest's move off its site may be false too. Orbitals are Kohn–Sham ones at the supercell's one k-point, which misses the band edges, and count from that functional's own valence-band top with no correction for the cell's charge, so they aren't transition levels. The nearest atoms needn't all be bonded.", "host_band_edges_on_r²SCAN+rVV10's_structure_with_the_mean_potentials_aligned": {"r²SCAN+rVV10": {"valence_band_top_eV": 0.0, "conduction_band_bottom_eV": 0.03}, "HSE06": {"valence_band_top_eV": -0.16, "conduction_band_bottom_eV": 0.11}}, "host_static_permittivity_in_r²SCAN_principal_values": [12.6, 22.2, 22.2], "r²SCAN+rVV10": {"moments_and_shares": "within VASP's atomic spheres", "nearest_atoms_of_the_replaced_atom_Å": {"O": [2.22, 2.22, 2.22, 2.22]}, "by_charge": {"+1": {"nearest_atoms_Å": {"O": [2.22, 2.22, 2.22, 2.22]}, "guest_off_its_site_Å": 0.03, "largest_move_of_a_host_atom_Å": 0.18, "the_cell's_moment_μB": 0, "highest_filled_orbital": {"eV": -0.4, "percent_on_the_guest": 2}, "lowest_empty_orbital": {"eV": 0.83, "percent_on_the_guest": 17}}}}, "HSE06": {"moments_and_shares": "Hirshfeld's and Voronoi's, in our DFT code", "nearest_atoms_of_the_replaced_atom_Å": {"O": [2.21, 2.21, 2.21, 2.21]}, "by_charge": {"+1": {"nearest_atoms_Å": {"O": [2.19, 2.2, 2.2, 2.2]}, "guest_off_its_site_Å": 0.06, "largest_move_of_a_host_atom_Å": 0.18, "the_cell's_moment_μB": 0, "highest_filled_orbital": {"eV": -0.46, "percent_on_the_guest": 2}, "lowest_empty_orbital": {"eV": 1.22, "percent_on_the_guest": 13}}}}, "DD-RSH-CAM": {"moments_and_shares": "Hirshfeld's and Voronoi's, in our DFT code", "nearest_atoms_of_the_replaced_atom_Å": {"O": [2.2, 2.2, 2.2, 2.2]}, "by_charge": {"+1": {"nearest_atoms_Å": {"O": [2.19, 2.19, 2.19, 2.2]}, "guest_off_its_site_Å": 0.06, "largest_move_of_a_host_atom_Å": 0.17, "the_cell's_moment_μB": 0, "highest_filled_orbital": {"eV": -0.44, "percent_on_the_guest": 2}, "lowest_empty_orbital": {"eV": 1.44, "percent_on_the_guest": 14}}}}}, "structure": {"host": {"relaxed_in": "r²SCAN+rVV10", "relaxed_by": "our DFT code", "origin_choice": 2, "cell": {"a": 3.795, "c": 4.767}, "sites": [["Sn", "2c", 0.25, 0.25, 0.2403], ["O", "2a", 0.75, 0.25, 0]], "starting_structure": "a measured one from the Crystallography Open Database"}, "defect_in_r²SCAN+rVV10": {"supercell_vectors_Å": [[7.589, -3.795, 4.767], [3.795, 7.589, -4.767], [-3.795, 7.589, 4.767]], "the_16_nearest_atoms_from_the_guest_by_charge_Å": {"+1": [["O", 1.92, -0.01, -1.1], ["O", -1.94, 0.02, -1.08], ["O", 0.03, 1.94, -1.09], ["O", -0.01, -1.94, -1.09], ["Sn", -1.93, -1.91, -2.24], ["Sn", -1.9, 1.92, -2.27], ["Sn", 1.91, 1.89, -2.28], ["Sn", 1.9, -1.91, -2.28], ["Sn", -1.84, -1.82, 2.56], ["Sn", 1.82, 1.82, 2.57], ["Sn", 1.82, -1.83, 2.57], ["Sn", -1.86, 1.83, 2.57], ["Sn", 3.82, -0.01, 0.03], ["Sn", 0.02, 3.84, -0.01], ["Sn", -0.01, -3.84, 0.01], ["Sn", -3.84, 0.02, 0.02]]}}}, "notes": {"on all the methods": ["Charges from +1 to −1 were calculated, in a supercell of 48 atoms whose images lie 9.7 Å apart. There, at one mean-value k-point, away from Γ, VASP relaxed eleven defect structures with PBEsol, and then, with r²SCAN+rVV10, the best at each charge that the defect held. A relaxation stops, often at its first step in the second functional, once it is predicted to gain under 4 meV more in the first or 8 meV in the second (16 after its first step), and that gain is counted. One that runs out of steps may have up to 50 meV left. The size correction (after Kumagai and Oba) uses a static permittivity of 13 to 22 by axis. That permittivity may not be converged. Of the structures in PBEsol, 4 began from random distortions, at a charge of +1. Where PBEsol left other forms near the best there, the lowest few were relaxed in r²SCAN+rVV10 too. That stage found no clearly lower state that is counted.", "At a charge of −1 the extra electrons spread widely from each of the search's usual starting structures that settled in PBEsol, whose conduction band lies too low. So two distorted starting structures were relaxed again at a k-point where that band lies 0.36 eV higher. None gave a settled structure with those electrons localised in the gap. A DX centre isn't ruled out.", "With so narrow a gap in r²SCAN the bands are far from parabolic, so the band mass is rough, and so is a shallow level's depth.", "Only the nearest neighbours are listed, so longer bonds may be left out.", "Every value leaves out spin–orbit coupling.", "The host was relaxed with its symmetry kept. On a coarser k-mesh that both codes took, VASP's gap with the supercell's PAW files differs from our DFT code's in HSE06 by +0.017 eV (+6.2%), and in DD-RSH-CAM by +0.030 eV (+8.4%).", "DD-RSH-CAM's share of exact exchange comes from the electronic permittivity in r²SCAN, and wasn't made self-consistent. Fitted to the screening in the random-phase approximation on r²SCAN's bands, its inverse range is 1.30 Å⁻¹.", "The search can still miss a lower structure. In 91 settled defects of a random sample, twelve further random starting structures at each charge that they held lowered the least energy at some Fermi level by over 0.1 eV in 11, in r²SCAN's first supercell. The median of those falls was 0.4 eV (17% of the gap), and the largest 1.9 eV. Counting unstable charges too, 27 of 424 states fell by over 0.1 eV. This record's values include no such further random structures.", "To scale any error here, 0.1 eV is 37% of this crystal's gap in HSE06. The tests and other runs of ours that the methods' notes cite mostly used earlier builds of the programs."], "on r²SCAN+rVV10": ["Aligned by the mean electrostatic potential, HSE06's valence-band top lies 0.16 eV below r²SCAN+rVV10's, and its conduction-band bottom 0.08 eV above r²SCAN+rVV10's, whose gap is 0.03 eV with the supercell's settings. Since its bands meet or nearly do, r²SCAN+rVV10's edges needn't be the same states as HSE06's, so whatever rests on them is rough. Unless it is said below, a deep level stays put while those edges move, so its depth changes by that edge's shift.", "With r²SCAN+rVV10, VASP also relaxed the states that are stable or nearly so in a larger supercell, of 100 atoms whose images lie 12.3 Å apart, and corrected them likewise. That changed their energies by +0.09 eV at +1. In that cell they and the perfect crystal were last relaxed with four k-points in place of one, which by itself changed their energies by up to 0.03 eV. The results include those changes, while the structures are the first cell's. Any other charge takes the change of the nearest one that was repeated. Counting from the valence-band top, the first cell alone gave (+1/0) shallow, about 0.011 eV from the conduction-band bottom by a hydrogen-like model.", "The level (+1/0) is shallow: no deeper state of its electron was found by a search that began in PBEsol, and a hydrogen-like model with a calculated band mass of 0.28 free-electron masses binds it by roughly 0.011 eV.", "At a charge of +1, it has 4 O at 2.22 Å, where Sn had 4 O at 2.22 Å.", "With the Fermi level at the valence-band top, the formation energy is −2.09 eV at a charge of −1. By these runs that charge is never stable, and in a larger cell the defect may not keep it.", "The formation energies count from the elements at 0 K, and not from a real growth, since a compound that limits that is held out so that predictions can be checked on it. So they don't tell how readily the defect forms, and may be below zero."], "on HSE06": ["Our DFT code then relaxed the perfect cell and three of the defect's structures in HSE06, on the same lattice but without dispersion forces. The perfect cell's atoms moved by up to 0.01 Å, which gained 0.05 eV, and the defect's structures were given the same moves beforehand. The valence-band top and the gap of 0.33 eV are HSE06's by our DFT code for the crystal's own cell, whose atoms were relaxed likewise, but on a k-mesh and with its symmetry kept. That widened the gap by 0.06 eV.", "At each structure's end our DFT code searched for a lower electronic state, with the net spin free. The atoms were held in that search, so it can miss a state that is lower only once they have moved. For the states that count it found none more than 0.03 eV lower.", "With r²SCAN+rVV10, VASP also relaxed the states that are stable or nearly so in a larger supercell, of 100 atoms whose images lie 12.3 Å apart, and corrected them likewise. That changed their energies by +0.09 eV at +1. In that cell they and the perfect crystal were last relaxed with four k-points in place of one, which by itself changed their energies by up to 0.03 eV. HSE06 wasn't run in that cell, and its energies at those charges are given the same changes. Any other charge takes the change of the nearest one that was repeated.", "As the Fermi level rises through the gap, the defect's charge goes from +1 to 0. (+1/0) is shallow: no deeper state of its electron was found, and a hydrogen-like model with a calculated band mass of 0.28 free-electron masses binds it by roughly 0.011 eV. No negative state was found to be stable in the gap.", "Counting from the valence-band top, the study from r²SCAN+rVV10's energies, in HSE06's gap of 0.27 eV on r²SCAN's structure, has (+1/0) shallow, about 0.011 eV from the conduction-band bottom by a hydrogen-like model.", "At a charge of +1, it has 4 O at 2.20 Å, where Sn had 4 O at 2.21 Å.", "The defect's own relaxation in HSE06 gained 0.01 eV at +1, 0.01 eV at 0 and 0.01 eV at −1.", "A shallow level's depth isn't the hybrid's own, since the model takes the mass and permittivity that the study in r²SCAN used."], "on DD-RSH-CAM": ["Our DFT code then relaxed the perfect cell and three of the defect's structures in DD-RSH-CAM, on the same lattice but without dispersion forces. The perfect cell's atoms moved by up to 0.03 Å, which gained 0.26 eV, and the defect's structures were given the same moves beforehand. The valence-band top and the gap of 0.56 eV are DD-RSH-CAM's by our DFT code for the crystal's own cell, whose atoms were relaxed likewise, but on a k-mesh and with its symmetry kept. That widened the gap by 0.20 eV. DD-RSH-CAM's share of exact exchange falls from 100% at short range to 13% at long range, which is the inverse of the crystal's electronic permittivity, and is half way between at 0.4 Å.", "At each structure's end our DFT code searched for a lower electronic state, with the net spin free. The atoms were held in that search, so it can miss a state that is lower only once they have moved. For the states that count it found none more than 0.03 eV lower.", "With r²SCAN+rVV10, VASP also relaxed the states that are stable or nearly so in a larger supercell, of 100 atoms whose images lie 12.3 Å apart, and corrected them likewise. That changed their energies by +0.09 eV at +1. In that cell they and the perfect crystal were last relaxed with four k-points in place of one, which by itself changed their energies by up to 0.03 eV. DD-RSH-CAM wasn't run in that cell, and its energies at those charges are given the same changes. Any other charge takes the change of the nearest one that was repeated.", "As the Fermi level rises through the gap, the defect's charge goes from +1 to 0. (+1/0) is shallow: no deeper state of its electron was found, and a hydrogen-like model with a calculated band mass of 0.28 free-electron masses binds it by roughly 0.011 eV. No negative state was found to be stable in the gap.", "Counting from the valence-band top, the study from r²SCAN+rVV10's energies, in HSE06's gap of 0.3 eV, has (+1/0) shallow, about 0.011 eV from the conduction-band bottom by a hydrogen-like model.", "At a charge of +1, it has 4 O at 2.19 Å, where Sn had 4 O at 2.20 Å.", "The defect's own relaxation in DD-RSH-CAM gained 0.01 eV at +1, 0.01 eV at 0 and 0.02 eV at −1.", "A shallow level's depth isn't the hybrid's own, since the model takes the mass and permittivity that the study in r²SCAN used. In our tests on oxides of Zn, Cd or main-group metals, DD-RSH-CAM's gap was usually wider than the measured one, in nine of them by 0.7 eV on average. So this gap may be too wide, and levels may lie nearer one edge or both than is given."]}, "run_times": ["HSE06 single point, with a search for lower states, in our DFT code (48 atoms): 15 s on one H200.", "HSE06 relaxation, with a search for lower states, in our DFT code (48 atoms): 11 s on one H100.", "HSE06 band edges of the host in our DFT code (4 atoms): 5 s on 16 vCPUs (AMD EPYC).", "HSE06 relaxation of the host's own cell in our DFT code (4 atoms): 30 s on 8 vCPUs (Intel Xeon).", "HSE06 band edges of the host in our DFT code (4 atoms): 15 s on 8 vCPUs (AMD EPYC).", "HSE06 relaxation, with a search for lower states, in our DFT code, 3 runs (48 atoms): 264 to 442 s each on 8 vCPUs (AMD EPYC).", "DD-RSH-CAM single point, with a search for lower states, in our DFT code (48 atoms): 27 s on one H200.", "DD-RSH-CAM relaxation, with a search for lower states, in our DFT code (48 atoms): 12 s on one H200.", "DD-RSH-CAM band edges of the host in our DFT code (4 atoms): 12 s on 16 vCPUs (AMD EPYC).", "DD-RSH-CAM relaxation of the host's own cell in our DFT code (4 atoms): 20 s on 8 vCPUs (AMD EPYC).", "DD-RSH-CAM band edges of the host in our DFT code (4 atoms): 45 s on 8 vCPUs (Intel Xeon).", "DD-RSH-CAM relaxation, with a search for lower states, in our DFT code, 3 runs (48 atoms): 386 to 517 s each on 8 vCPUs (AMD EPYC, Intel Xeon).", "HSE06 single point of a reference in our DFT code, 2 runs (2 atoms): 22 to 32 s each on 8 vCPUs (AMD EPYC).", "r²SCAN+rVV10 single point, with a search for lower states, in our DFT code, 2 runs (48 atoms): 29 to 31 s each on 8 vCPUs (AMD EPYC).", "r²SCAN+rVV10 single point of a reference in our DFT code, 2 runs (2 atoms): 4 to 8 s each on 8 vCPUs (AMD EPYC, Intel Xeon)."]}